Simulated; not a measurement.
{"formula": "CaGa2GeO6", "space_group": "C2/c", "property": "Bader charges", "method": {"name": "r²SCAN, with Bader's analysis of the density", "program": "our DFT code", "known_error": "In our tests on over 100 crystals, our DFT code's and VASP's mean charges of an element differed by 0.01 e in the median, and by about 0.3 e at most, in perchlorates, where our DFT code's match a calculation with all the electrons."}, "notes": ["Sites are numbered by element in the order of the structure's list, and are given only where an element's atoms differ by 0.05 e or more.", "A Bader charge is not an oxidation state: in a salt it's usually smaller, and in an alloy it also counts how the atoms share the space.", "Our own script averages the atoms' charges, and gives any maximum of the density on a bond between two like atoms of a non-metal or metalloid to those atoms.", "The remaining notes are on the crystal's structure and ground state.", "The gap in r²SCAN is typically 20 to 30% too narrow, by our tests."], "values": {"mean_charges_e": {"Ca": 1.65, "Ga": 1.99, "Ge": 2.45, "O": -1.35}, "charges_of_unlike_sites_e": {"O1": -1.32, "O2": -1.35, "O3": -1.37}, "mean_basin_volumes_Å3": {"Ca": 12.6, "Ga": 8.1, "Ge": 8.4, "O": 15.4}}, "structure": {"cell": {"a": 8.932, "b": 10.875, "c": 5.921, "beta": 115.54}, "sites": [["Ca", "4e", 0, 0.1043, 0.25], ["Ga", "8f", 0.132, 0.4216, 0.1642], ["Ge", "4e", 0, 0.8087, 0.25], ["O", "8f", 0.0987, 0.2581, 0.0459], ["O", "8f", 0.1221, 0.4402, 0.4727], ["O", "8f", 0.1279, 0.084, 0.6896]], "relaxed_in": "r²SCAN", "starting_structure": "a calculated one from the Alexandria database"}, "ground_state": {"method": "r²SCAN", "program": "our DFT code", "energy_above_hull_meV_per_atom": 91, "magnetic_order": "none"}, "run_times": {"this_property": ["Our DFT code, r²SCAN single point with Bader charges (20 atoms, 175 k-points): 15 s on 16 vCPUs (AMD EPYC)."]}}